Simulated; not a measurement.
{"formula": "CoV5O12", "space_group": "P1", "property": "band gap", "method": {"name": "HSE06, without phonons or spin–orbit coupling", "program": "dft", "known_error": "In our tests on 44 magnetic insulators of 3d metals, HSE06 missed the measured gap, mostly an edge of absorption, by 0.7 eV on average, and was usually too wide."}, "notes": ["The least direct gap is taken within one spin.", "HSE06's band edges were sought on its k-mesh, at points where the ground state's bands lie at or near their edges, and where its own levels pointed to a narrower gap. So a place that symmetry doesn't fix is usually taken from those bands, and is only rough.", "HSE06 can hold up moments and open a false gap in a compound that is really a metal, as many with one d electron or a mixed valence are.", "Coordinates of k are in the reciprocal axes of the conventional cell.", "The remaining notes are on the crystal's structure and ground state.", "r²SCAN+U can choose the wrong magnetic order, or give one to a crystal that really has none.", "With a U, an order of the d orbitals can distort a crystal far more than it really does."], "structure": {"cell": {"a": 5.761, "b": 6.696, "c": 6.713, "alpha": 83.94, "beta": 74.88, "gamma": 74.65}, "sites": [["Co", "1a", 0, 0, 0], ["V", "1a", 0.0046, 0.8864, 0.5236], ["V", "1a", 0.4861, 0.2945, 0.301], ["V", "1a", 0.4972, 0.1735, 0.8275], ["V", "1a", 0.5096, 0.7012, 0.7016], ["V", "1a", 0.9885, 0.4756, 0.1194], ["O", "1a", 0.0149, 0.0087, 0.2964], ["O", "1a", 0.1165, 0.2787, 0.9525], ["O", "1a", 0.187, 0.4415, 0.2877], ["O", "1a", 0.3048, 0.7456, 0.5363], ["O", "1a", 0.3932, 0.8936, 0.875], ["O", "1a", 0.4733, 0.182, 0.5352], ["O", "1a", 0.5223, 0.4655, 0.8118], ["O", "1a", 0.6001, 0.1234, 0.1072], ["O", "1a", 0.6888, 0.4606, 0.2585], ["O", "1a", 0.8085, 0.7161, 0.5571], ["O", "1a", 0.8801, 0.0504, 0.7229], ["O", "1a", 0.9741, 0.7047, 0.0002]], "relaxed_in": "r²SCAN+U (U = 2.3 eV on Co and 1 eV on V)", "starting_structure": "a calculated one from the Alexandria database"}, "values": {"band_gap_eV": 0.86, "gap_type": "indirect", "valence_top_at": "Γ", "conduction_bottom_at": "near k = (0.44, 0.25, 0.24)", "least_direct_gap_eV": 1.01, "least_direct_gap_at": "near k = (0.44, 0.25, 0.24)", "sizes_of_the_largest_moments_within_atomic_spheres_μB": {"Co": 2.6, "V": 1.88}}, "ground_state": {"method": "r²SCAN+U", "program": "dft", "energy_above_hull_meV_per_atom": 43, "band_gap_eV": 0.33, "magnetic_order": "ferromagnetic"}, "notes_on_the_results": {"notes": ["Both edges belong to the majority spin.", "The remaining notes are on the crystal's structure and ground state.", "The crystal's structure is within 0.1 Å of space group C2.", "The crystal's relaxation began in space group C2 with 18 atoms in the primitive cell, and didn't keep that symmetry."]}, "run_times": {"this_property": ["HSE06 single point with band energies, 2 runs (18 atoms, 36 k-points, bands at 8 k-points, spin-polarised): 89 s to 1.9 min each on 16 vCPUs (AMD EPYC).", "PBEsol+U single point, 2 runs (18 atoms, 12 k-points, spin-polarised): 13 to 17 s each on 4 vCPUs (AMD EPYC).", "PBEsol+U search for the lowest filling of the orbitals (18 atoms, 12 k-points, spin-polarised, light settings): 4.2 min on 4 vCPUs (AMD EPYC).", "Together these used 72 vCPU-minutes."]}}